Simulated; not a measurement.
{"formula": "SiO2", "space_group": "P6_3/mmc", "property": "electric field gradients and quadrupole couplings", "method": {"name": "r²SCAN", "program": "dft", "known_error": "In our tests on 74 crystals, 83 quadrupole couplings of various elements lay typically 10% from the measured ones, and within 25% four times in five, though small ones can be far off."}, "notes": ["The gradients are for atoms at rest. Vzz is the tensor's principal value of largest size. A coupling is the size of eQVzz/h, for the isotope's tabulated quadrupole moment Q (Stone, IAEA, INDC(NDS)-0833, 2021). A site's number counts its element's sites in the structure's order.", "The remaining notes are on the crystal's structure and ground state.", "The gap in r²SCAN is typically 20 to 30% too narrow, by our tests."], "caution": "The crystal's structure or ground state is in some doubt; see the notes after the results.", "structure": {"cell": {"a": 5.234, "c": 8.541}, "sites": [["Si", "4f", "1/3", "2/3", 0.0624], ["O", "2c", "1/3", "2/3", 0.25], ["O", "6g", 0.5, 0, 0]], "relaxed_in": "r²SCAN", "starting_structure": "a calculated one from the Materials Project"}, "values": {"sites": {"Si": {"Vzz_1e21_V_per_m2": 0.013, "asymmetry": 0.0}, "O1": {"Vzz_1e21_V_per_m2": 10.1, "asymmetry": 0.0, "Vzz_axis": "along c (towards a neighbouring Si)", "isotope": "17O", "quadrupole_coupling_size_MHz": 6.28, "highest_NQR_line_MHz": 1.88}, "O2": {"Vzz_1e21_V_per_m2": 10.2, "asymmetry": 0.0, "Vzz_axis": "towards a neighbouring Si", "isotope": "17O", "quadrupole_coupling_size_MHz": 6.3, "highest_NQR_line_MHz": 1.89}}}, "ground_state": {"method": "r²SCAN", "program": "dft", "energy_above_hull_meV_per_atom": 24, "magnetic_order": "none"}, "notes_on_the_results": {"notes": ["By Löwdin's projections, O1's p orbital along the axis of Vzz holds 1.60 electrons, and the two across it 1.83 each on average; O2's p orbital along the axis of Vzz holds 1.60 electrons, and the two across it 1.83 each on average. These counts move charge from anions to cations, so they compare only between sites with like neighbours, and to about 0.03 electron. In our tests such counts followed large changes of a gradient, but not always those of about 10%.", "The remaining notes are on the crystal's structure and ground state.", "The crystal lies 24 meV per atom above another structure of this formula, a measured one (COD 9005017) in space group P3_221."]}, "run_times": {"this_property": ["r²SCAN single point with electric field gradients (12 atoms, 245 k-points): 4 s on 4 vCPUs (AMD EPYC).", "r²SCAN single point (12 atoms, 245 k-points): 6 s on 4 vCPUs (AMD EPYC).", "Together these used 40 vCPU-seconds."]}}